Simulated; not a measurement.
{"formula": "Sr4NiO6", "space_group": "R-3c", "property": "effective masses", "method": {"name": "r²SCAN+U without spin–orbit coupling or phonons, as the bare bands' conductivity masses, averaged over each edge's carriers at 300 K", "program": "The DFT code and BoltzTraP2 26.3.1", "known_error": "We have no test on bands as narrow as its electrons' and holes', whose masses depend strongly on the functional and the U, and whose real carriers often hop as small polarons."}, "notes": ["A carrier's mass is the harmonic mean over directions.", "The distance to the next band is the least at one k-point, among the states within 0.1 eV of the edge.", "The remaining notes are on the crystal's structure and ground state.", "In a compound of low-spin Fe, Co or Ni without moments, the gap in r²SCAN+U can be too wide as well as too narrow."], "values": {"electron_mass_mₑ": 3.9, "electron_masses_by_direction_mₑ": {"in the ab plane": 3.7, "along c": 4.3}, "electron_density_of_states_mass_mₑ": 7.4, "effective_density_of_conduction_states_at_300_K_per_cm3": 5.1e+20, "conduction_bottom_at": "Γ", "distance_to_the_next_conduction_band_eV": 0.0, "hole_mass_mₑ": 6.1, "hole_masses_by_direction_mₑ": {"in the ab plane": 7.8, "along c": 4.3}, "hole_density_of_states_mass_mₑ": 11, "effective_density_of_valence_states_at_300_K_per_cm3": 9e+20, "valence_top_at": "Γ", "distance_to_the_next_valence_band_eV": 0.0}, "structure": {"cell": {"a": 9.574, "c": 11.827}, "sites": [["Sr", "6a", 0, 0, 0.25], ["Sr", "18e", 0.3717, 0, 0.25], ["Ni", "6b", 0, 0, 0], ["O", "36f", 0.0244, 0.1775, 0.4051]], "relaxed_in": "r²SCAN+U (U = 2.4 eV on Ni)", "starting_structure": "a guess, made by putting other elements into another crystal's structure, and relaxing or resizing it with learned potentials"}, "ground_state": {"method": "r²SCAN+U", "program": "dft", "energy_above_hull_meV_per_atom": 18, "magnetic_order": "none"}, "notes_on_the_results": {"notes": ["Two bands meet at the conduction bottom."]}, "run_times": {"this_property": ["r²SCAN+U single point with band energies, 5 runs (22 atoms, 128 k-points): from 13 s (bands at 28 k-points) to 31 s (bands at 320 k-points) on 16 vCPUs (AMD EPYC), summing to 2.0 min.", "r²SCAN+U single point with band energies (22 atoms, 128 k-points, bands at 5 k-points): 25 s on 4 vCPUs (AMD EPYC).", "BoltzTraP2, band interpolation and Boltzmann transport (22 atoms, 13 bands, 426 irreducible k-points): 17 s on 4 vCPUs (AMD EPYC).", "Together these used 35 vCPU-minutes."]}}